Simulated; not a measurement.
{"formula": "CaNi2Zn3", "space_group": "P6/mmm", "property": "optical response and colour of a metal", "method": {"name": "r²SCAN", "program": "dft", "known_error": "In our tests on 21 metals, its reflectance near 633 nm missed the measured one by 4 percentage points in the median, but by 19 to 28 in copper, TiN and AuAl₂, and in an earlier test by 38 in VN."}, "notes": ["The spectrum is that of independent particles, without local fields or spin–orbit coupling. The free electrons' damping isn't calculated, but taken as 0.1 eV. The transitions between bands are smeared by 0.1 eV, and their lifetimes, which would smooth peaks and dips, are left out.", "A reflectance is a flat surface's at normal incidence, and the colour is that of its mirror reflection in daylight. They and ε are means over polarisations. The film is free-standing and has that mean ε, and the sunlight is AM1.5G. The sphere is far smaller than the wavelength, and a value for a range is a mean over photon energy. The dip is the lowest clear local minimum from 390 to 750 nm, and its place is only rough.", "The lowest plasmon is taken as the first energy at which ε₁ rises through zero with an ε₂ under 2, or under 5 if that zero is sharp. The strongest peak of energy loss can lie far higher. Over 8 eV ε₁ often grazes zero, so the plasmon can be many eV wide, and another zero could have counted. Its energy hasn't been tested against measurement.", "The remaining notes are on the crystal's structure and ground state.", "A crystal with this formula and space group has been made, but this one began from another, predicted structure, and needn't have the same arrangement of atoms."], "caution": "The crystal's structure or ground state is in some doubt; see the notes after the results.", "values": {"unscreened_plasma_energy_of_free_electrons_eV": 5.65, "least_unscreened_plasma_energy_over_polarisations_eV": 4.5, "polarisation_of_plasmon_and_onset": "along c", "lowest_plasmon_eV": 11.89, "interband_onset_eV": null, "reflectance_percent": {"450 nm": 59, "550 nm": 51, "633 nm": 47, "650 nm": 48}, "permittivity_at_633_nm": {"ε1": -1.9, "ε2": 13}, "dip_in_reflectance": {"wavelength_nm": 630, "reflectance_percent": 47}, "interband_ε2": {"0.5 eV": 64, "0.75 eV": 36, "1 eV": 31, "1.25 eV": 14, "1.5 eV": 12, "2 eV": 13, "3 eV": 11, "5 eV": 4.0}, "plasmonic_quality_−ε1/ε2_at_633_nm": 0.14, "colour_CIELAB": {"L*": 77, "a*": 0, "b*": -7, "C*": 7}, "sunlight_absorbed_by_an_opaque_piece_percent": 36, "daylight_through_a_10_nm_film_percent": 30, "width_of_hyperbolic_range_eV": 0.0, "absorption_of_a_small_sphere_in_water_um2_per_um3": {"400 to 700 nm": 16, "700 to 1350 nm": 6.7}, "mean_interband_ε2_from_800_to_2500_nm": 29}, "structure": {"cell": {"a": 5.219, "c": 3.912}, "sites": [["Ca", "1a", 0, 0, 0], ["Ni", "2c", "1/3", "2/3", 0], ["Zn", "3g", 0.5, 0, 0.5]], "relaxed_in": "r²SCAN", "starting_structure": "a calculated one from the Open Quantum Materials Database"}, "ground_state": {"method": "r²SCAN", "program": "dft", "energy_above_hull_meV_per_atom": 19, "magnetic_order": "none"}, "notes_on_the_results": {"notes": ["The free electrons' plasma energy is 5.65 eV (4.5 across c and 7.4 along c). The plasmon is given for light polarised along c, where the crystal conducts best. That polarisation's ε₁ first rises through zero at 6.75 eV, but with an ε₂ of 2.6 that is too damped to count as a plasmon. With such a loss a zero counts only if its width is under a fifth of its energy, and this one's width is 4.46 eV. The lowest zero that is sharp, or has little loss, is the plasmon at 11.89 eV.", "Up to 8 eV, the mean ε₂ of the transitions between bands has a local peak of 16 at 2.5 eV. For light polarised along c, the ε₂ of the transitions between bands is already over 1 at 0.3 eV, the lowest energy that is looked at, so no onset is given. A clear window, in which it stays under 1 just above the plasmon, is looked for only where the plasmon lies under 5 eV.", "At 633 nm, by axis, ε is 1.7 + 9.7i across c and −9.1 + 20i along c. Depending on the polarisation, it reflects 39% across c and 64% along c, a contrast of 25 points.", "Between 0.5 and 5 eV, a small sphere of it in water absorbs with its most prominent peak at 4.68 eV, where its cross-section for each volume is 117 μm² per μm³ and ε is −2.3 + 2.4i for the polarisation that absorbs most. The sphere's plasmon needs ε₁ near −3.5 and a small ε₂.", "From 1.89 eV to 2.67 eV, ε₁ is negative for one polarisation and positive for another, and that is the widest of several such stretches. But to count as hyperbolic it has to be larger in size than ε₂ in both, and no such range is 0.05 eV wide. Within that stretch it comes nearest at 2.28 eV, where ε is 4.4 + 13i across c and −13 + 15i along c.", "The remaining notes are on the crystal's structure and ground state.", "The crystal lies 19 meV per atom above another structure of this formula, one from the Materials Project in space group P6/mmm too but with its atoms arranged differently."]}, "run_times": {"this_property": ["r²SCAN single point with independent-particle optics (6 atoms, 891 k-points, 86 bands, k·p interpolation between the k-points): 58 s on 4 vCPUs (AMD EPYC)."]}}